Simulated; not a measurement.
{"formula": "Bi5Se8", "space_group": "F-43m", "property": "orbital make-up of the electronic states", "method": {"name": "r²SCAN+rVV10, with Löwdin's projections of the states", "program": "our DFT code", "known_error": "In our tests on 61 crystals, our DFT code and VASP agreed within 0.05 eV on a centre and 1 point on a share nine times in ten, but another choice of orbitals often changes a share by 10 to 60% of itself, and typically moves a centre by 0.1 eV, or by 0.3 for an early metal's d and 0.7 for a metal's p."}, "notes": ["Our DFT code projects the states on free atoms' orbitals, made orthogonal by Löwdin's method, and our own script averages over energy, so counts and shares are approximate.", "A shell's centre is the mean energy of the middle 80% of its filled states, over all its element's atoms, and its marks are the means around their 10% and 90% points. Its count includes its share of the bonds, so a formally empty shell has one too.", "Energies are from the Fermi level, and states are counted down to −17 eV. A shell may have gaps between its marks, so its centre is a mean and needn't be a level. Weight in a distant band can pull a mark far out, and the centre too.", "Densities of states are of both spins, and are converged to about 5%, except beside narrow peaks and in dips. Those at the Fermi level are averaged over about 0.1 eV, so beside a steep edge they take in its tail.", "The rest of the states lies in shells that aren't named, such as most elements' outer s, or in no orbital, as between the atoms.", "These states are calculated without spin–orbit coupling, which would split Bi 6p and Se 4p."], "values": {"filled_shells": {"Bi 6s": {"electrons_per_atom": 1.9, "centre_eV": -10.32, "lower_mark_eV": -13.7, "upper_mark_eV": -3.8}, "Bi 6p": {"electrons_per_atom": 2.3, "centre_eV": null, "lower_mark_eV": null, "upper_mark_eV": -1.9}, "Se 4p": {"electrons_per_atom": 4.5, "centre_eV": -2.09, "lower_mark_eV": -4.7, "upper_mark_eV": -0.6}}, "states_at_the_fermi_level_per_eV_per_atom": 0.6, "mean_states_per_eV_per_atom_in_ranges_from_the_fermi_level": {"−1.5 to 0 eV": 0.88, "−0.3 to 0 eV": 0.38, "0 to 0.3 eV": 0.26, "0 to 1.5 eV": 0.051}, "shares_at_the_fermi_level_percent": {"Se 4p": 80, "Bi 6s": 15, "Bi 6p": 3, "the rest": 3}, "states_at_the_fermi_level_per_eV_per_atom_of_its_element": {"Bi 6s": 0.23, "Bi 6p": 0.043, "Se 4p": 0.78}}, "structure": {"cell": {"a": 11.97}, "sites": [["Bi", "4a", 0, 0, 0], ["Bi", "16e", 0.3839, 0.3839, 0.3839], ["Se", "16e", 0.1309, 0.1309, 0.1309], ["Se", "16e", 0.6215, 0.6215, 0.6215]], "relaxed_in": "r²SCAN+rVV10", "starting_structure": "a calculated one from the Alexandria database"}, "ground_state": {"method": "r²SCAN+rVV10", "program": "our DFT code", "energy_above_hull_meV_per_atom": 115, "magnetic_order": "none"}, "notes_on_the_results": {"notes": ["Part of Bi 6p lies far down, among the s bands, which pull its lower mark down to −11.1 eV, and can pull its centre too, which comes out at −3.91 eV, so neither is given as a value.", "Within 1.5 eV of the Fermi level the density of states, per eV and atom and averaged over about 0.1 eV, is highest (1.98) at −1.10 eV. It stays above half of that from −1.28 to −0.88 eV. Unaveraged, it is under 0.002, as in a gap or a very light band, from about +0.12 to +1.62 eV."]}, "run_times": {"this_property": ["Our DFT code, r²SCAN+rVV10 single point with density of states (13 atoms, 5×5×5 k-mesh, 10×10×10 k-mesh for the density of states): 39 s on 16 vCPUs (AMD EPYC)."]}}